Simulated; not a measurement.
{"formula": "SrTi4O8", "space_group": "P-1", "property": "vacancy", "of": {"defect": "Ti vacancy", "charge": 0}, "method": {"name": "r²SCAN+U (U = 1.4 eV on Ti) supercell, relaxed in a fixed cell", "program": "dft", "known_error": ""}, "notes": ["Only the neutral defect was calculated, though in a crystal with a gap a charged one may cost less.", "An element's sites are numbered in the order in which the structure lists them.", "The remaining notes are on the crystal's structure and ground state.", "r²SCAN+U can choose the wrong magnetic order, or give one to a crystal that really has none.", "A U can give moments to a compound with one d electron that really has none, as it does the metal SrVO₃, and VO₂, whose ions really pair.", "With a U, an order of the d orbitals can distort a crystal far more than it really does."], "caution": "Some of these results are doubtful; see the notes after them.", "structure": {"cell": {"a": 6.006, "b": 6.022, "c": 6.625, "alpha": 63.21, "beta": 78.73, "gamma": 60.62}, "sites": [["Sr", "1a", 0, 0, 0], ["Ti", "2i", 0.0101, 0.7191, 0.553], ["Ti", "2i", 0.4984, 0.2485, 0.5053], ["O", "2i", 0.155, 0.3245, 0.6807], ["O", "2i", 0.1575, 0.8432, 0.6777], ["O", "2i", 0.3058, 0.6842, 0.342], ["O", "2i", 0.319, 0.1868, 0.328]], "relaxed_in": "r²SCAN+U (U = 1.4 eV on Ti)", "starting_structure": "a calculated one from the Alexandria database"}, "values": {"formation_energy_with_its_atom_put_in_its_element_eV": null, "element_as": null, "change_of_net_moment_muB": null}, "ground_state": {"method": "r²SCAN+U", "program": "dft", "energy_above_hull_meV_per_atom": 78, "magnetic_order": "antiferromagnetic"}, "notes_on_the_results": {"notes": ["Those differ slightly, which adds to the error of any difference between the runs, and can by itself fail a check.", "Its energy isn't settled. It changes how the orbitals are filled over 5.2 Å away, so the supercell has left the crystal's state. In a supercell of 104 atoms that repeats every 12.0 Å, the calculation gave 2.11 eV for the vacancy on Ti1, against Ti's fitted energy. Relaxed again without the vacancy, the supercell stays 0.19 eV above the undistorted crystal, so the vacancy is set against the undistorted one, with only 0.05 eV taken off for that. A lone vacancy's energy in this crystal may be very different, so nothing here counts as a value. A learned potential (PET-OMat) gave DFT its first guess. Five further starting structures for DFT, on one of the sites, had a new bond or two between the vacancy's anions, or one anion moved into the empty site. One of the second kind gave the lowest form. Such a starting structure might lower another site too.", "The remaining notes are on the crystal's structure and ground state.", "The crystal's relaxation began in space group C2/m with 13 atoms in the primitive cell, and didn't keep that symmetry.", "Against the structure on which the magnetic orders were first compared, the lowest one's relaxation shifts atoms by up to 0.07 Å."]}, "run_times": {"this_property": ["The learned potential PET-OMat, relaxations of a supercell with a vacancy (103 atoms, 4 defect positions): 2.5 min on 16 vCPUs (Intel Xeon).", "r²SCAN+U relaxation in a fixed cell, 29 runs (8 k-points, spin-polarised): from 4.3 min (103 atoms, 7 steps) to 34 min (103 atoms, 43 steps) on 16 vCPUs (AMD EPYC), summing to 5.1 h.", "r²SCAN+U single point, 9 runs (spin-polarised): from 26 s (26 atoms, 32 k-points) to 9.7 min (104 atoms, 3×3×3 k-mesh) on 16 vCPUs (AMD EPYC), summing to 42 min.", "r²SCAN+U relaxation in a fixed cell (103 atoms, 8 k-points, spin-polarised, 13 steps): 1.7 h on 16 vCPUs (AMD EPYC).", "Together these used 121 vCPU-hours.", "Its runs, timed or not, include those on the perfect crystal, but not any shared ones behind its element's energy."]}}